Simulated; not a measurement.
{"fragment": "cyclo[CH(SiH2)CHCHCHCH]", "formula": "SiC5H7", "face": "NbSi₂(10-12)", "about": "Part of a network of reactions for the thermal atomic layer deposition of NbSi2 on itself. The slab was cut from the crystal at rev-vdW-DF2's lattice (a = 4.810, c = 6.607 Å), and is 7.6 Å thick, with its lowest 52% of atoms held and Si outermost. In rev-vdW-DF2 it had the lowest surface energy, by only 1 to 3%, of 24 endings of 6 low-index faces that aren't polar, each in its smallest cell, at chemical potentials midway between those of the film's equilibria with its two neighbouring solids. In rev-vdW-DF2's tests of this slab with Cl, CO and an adatom, a finer k-mesh than the energies' moved an energy of adsorption by up to 0.006 eV (0.5%), a wider cell (where the site was the same) by 0.01 eV (1.0%), and more held layers by 0.03 eV (2.5%), where the percentages are of those energies' mean size.", "method": "Plane-wave PAW DFT. rev-vdW-DF2 made the structures and vibrations, from starts that learned potentials proposed, and r²SCAN+rVV10, optB88-vdW and RPBE are single points on those structures. optB88-vdW is close kin to rev-vdW-DF2, so their agreement shows little, and RPBE has no dispersion, so it binds large fragments too weakly. A star marks what is adsorbed. Each fragment is alone in its cell on a clean face, where a film that grows is crowded and rough. Energies are electronic, with no zero-point energy unless they say so. The slab is Nb27Si60, with its lowest 45 atoms held, in a cell of 1.53 nm² by 25 Å, with a dipole correction. Its k-mesh is 2×2 shifted for structures and 3×3 shifted for energies, which are extrapolated from a Gaussian smearing of 0.2 eV. Each energy had a search for lower electronic states. rev-vdW-DF2's also tested for a magnet, and the other methods have spin only where it found one. Free molecules and solids were relaxed in rev-vdW-DF2 too, in cells and meshes of their own, and each method has one cutoff for them and the slab. Atoms count as bonded within 1.22 times the sum of their covalent radii plus 0.1 Å, and hollows of different stacking aren't told apart. Wavenumbers are with the slab held still, so by the reduced mass the stretch of a bond to one of its atoms is too low, by up to about half where that atom is much the lighter.", "search": "The learned potential PET-MAD relaxed 64 starts, which were made by docking it at random sites. It then tried 32 changes to the lowest. Another learned potential relaxed 96 more starts. DFT relaxed 2 of the proposed structures.", "known_errors": ["Against 9 binding energies of H, O and small molecules on Ru, Rh and Ir, derived from measurements, the mean absolute error was 0.33 eV (29% of the mean size) in rev-vdW-DF2, 0.49 (43%) in r²SCAN+rVV10, 0.33 (29%) in optB88-vdW and 0.29 (25%) in RPBE. In rev-vdW-DF2, all of them were too strong. RPBE's error is mostly that of NH₃ and two alkanes, which it binds too weakly or not at all. In rev-vdW-DF2, 7 differences between them of over 0.2 eV (0.61 on average) were 25% off, and 100% had the right sign. So rev-vdW-DF2 missed our pass mark (0.2 eV and 25%, with differences under 50% off and 85% right in sign). Trends between faces are barely tested. No measured case had a halogen, a precursor or a large ligand, or was on Mo or a compound.", "A random 75 early fragments were searched again, about three times as hard and from another seed. In rev-vdW-DF2 that found a state over 0.1 eV lower (3% of a mean formation energy) in 6 of them, by at most 0.8 eV. The larger ones among them had had about 50 to 65 starts on PET-MAD, where later ones have 112."], "first_starts_that_became_something_else_on_PET-MAD": {"[CH]1[CH][CH]2[SiH2][CH]2[CH]1*": 5, "cyclo[CH(SiH)CHCHCHCH]* + H*": 3, "(Cp)* + SiH2*": 1, "cyclo[CCH(SiH2)CHCHCH]* + H*": 1}, "formation_energy_eV": {"reaction": "SiH4(g) + 5 CH4(g) → cyclo[CH(SiH2)CHCHCHCH]* + 8.5 H2(g)", "rev-vdW-DF2": 3.96, "r²SCAN+rVV10": 4.59, "optB88-vdW": 4.12, "RPBE": 6.11, "range": "2.15 eV, 46% of their mean size (0.63 eV without RPBE)", "signs": "agree"}, "in_rev-vdW-DF2": {"bonded": "Si to 2 Nb and 1 Si; H to 1 Nb; C to 1 Si (×2); C to 1 Nb (×2)", "bonds_to_the_slab_Å": {"Si1–Nb(s)": [2.69, 2.82], "Si1–Si(s)": [2.72], "H3–Nb(s)": [1.95], "C6–Si(s)": [1.95], "C8–Nb(s)": [2.81], "C10–Nb(s)": [2.77], "C12–Si(s)": [1.93]}, "own_bonds_Å": {"Si1–H2": 1.5, "Si1–H3": 1.63, "Si1–C4": 1.94, "C4–C6": 1.54, "C6–C8": 1.51, "C8–C10": 1.37, "C4–C12": 1.55, "C10–C12": 1.5}, "bader_charge_e": -1.55, "bader_charges_e": {"Si1": 1.52, "C4": -0.58, "C6": -0.56, "C8": -0.13, "C10": -0.14, "C12": -0.59}, "work_function_eV": {"clean": 4.98, "with_it": 4.5}, "d_band_centre_of_the_bonded_atoms_when_clean_eV": 0.62, "largest_move_of_a_slab_atom_Å": 0.21, "poses_and_their_eV_above_it_on_the_structures_mesh": [["Si to 2 Nb and 1 Si; H to 1 Nb; C to 1 Si (×2); C to 1 Nb (×2)", 0.0], ["Si to 1 Nb and 1 Si; H to 1 Nb; C to 1 Si (×2); C to 1 Nb (×2)", 0.45]], "structure_Å": "Si1 0.00 0.00 1.24; H2 0.75 0.65 2.37; H3 0.89 -1.36 1.20; C4 -1.56 -0.83 2.04; H5 -1.52 -0.64 3.13; C6 -1.65 -2.35 1.79; H7 -1.15 -2.96 2.56; C8 -3.12 -2.61 1.63; H9 -3.57 -3.60 1.73; C10 -3.81 -1.45 1.43; H11 -4.89 -1.35 1.36; C12 -2.88 -0.27 1.46; H13 -3.28 0.59 2.03; Nb(s) -0.16 1.23 -1.14; Nb(s) 1.24 -1.62 -0.70; Si(s) 2.27 0.78 -0.04; Si(s) -1.07 -2.90 0.01; Nb(s) -3.44 -2.38 -1.15; Si(s) -2.51 0.30 -0.35"}, "run_times": ["a search for a fragment's poses with the learned potential PET-MAD (100 atoms): 366 s on 16 vCPUs (AMD EPYC).", "relaxations with a learned potential, and not DFT (100 atoms): 20 s on one shared H100.", "rev-vdW-DF2 relaxation of a slab, 3 runs (87 to 100 atoms): 33 to 101 s each on 16 vCPUs (AMD EPYC).", "rev-vdW-DF2 single point on a slab, with a search for lower electronic states, 3 runs (87 to 100 atoms): 16 to 1,471 s each on 16 vCPUs (AMD EPYC, Intel Xeon).", "r²SCAN+rVV10 single point on a slab, with a search for lower electronic states, 2 runs (87 to 100 atoms): 89 to 154 s each on 16 vCPUs (AMD EPYC).", "optB88-vdW single point on a slab, with a search for lower electronic states, 2 runs (87 to 100 atoms): 48 to 159 s each on 16 vCPUs (AMD EPYC, Intel Xeon).", "RPBE single point on a slab, with a search for lower electronic states, 2 runs (87 to 100 atoms): 24 to 51 s each on 16 vCPUs (AMD EPYC).", "rev-vdW-DF2 force constants of an adsorbate by finite differences in the DFT code, 3 runs (100 atoms): 486 to 804 s each on 16 vCPUs (AMD EPYC, Intel Xeon)."]}